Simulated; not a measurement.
{"formula": "Lu5Si3C", "space_group": "P6_3/mcm", "property": "Bader charges", "method": {"name": "r²SCAN, with Bader's analysis of the density", "program": "our DFT code", "known_error": "In our tests on over 100 crystals, our DFT code's and VASP's mean charges of an element differed by 0.01 e in the median, and by about 0.3 e at most, in perchlorates, where our DFT code's match a calculation with all the electrons."}, "notes": ["Sites are numbered by element in the order of the structure's list, and are given only where an element's atoms differ by 0.05 e or more.", "A Bader charge is not an oxidation state: in a salt it's usually smaller, and in an alloy it also counts how the atoms share the space.", "Our own script averages the atoms' charges, and gives any maximum of the density on a bond between two like atoms of a non-metal or metalloid to those atoms.", "Electrons between the atoms, as in an electride, count as an atom's unless the density has a maximum there."], "structure": {"cell": {"a": 8.191, "c": 6.208}, "sites": [["Lu", "4d", "1/3", "2/3", 0], ["Lu", "6g", 0.2225, 0, 0.25], ["Si", "6g", 0.5906, 0, 0.25], ["C", "2b", 0, 0, 0]], "relaxed_in": "r²SCAN", "starting_structure": "a calculated one from the Materials Project"}, "values": {"mean_charges_e": {"Lu": 1.58, "Si": -1.94, "C": -2.07}, "charges_of_unlike_sites_e": {"Lu1": 1.47, "Lu2": 1.65}, "mean_basin_volumes_Å3": {"Lu": 15.1, "Si": 29.7, "C": 16.0}}, "ground_state": {"method": "r²SCAN", "program": "our DFT code", "energy_above_hull_meV_per_atom": 29, "magnetic_order": "none"}, "run_times": {"this_property": ["Our DFT code, r²SCAN single point with Bader charges (18 atoms, 288 k-points): 73 s on 4 vCPUs (AMD EPYC)."]}}